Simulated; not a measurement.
{"series": "Responses to fields and strains: Wurtzites with 4 Mg on cation sites and 4 Ti on cation sites, in a cell of 48 formula units, stress-free", "what_changes": "the host", "about": "These values are gathered from the members' own records, and the series may have further members that aren't given here. A pair of members is compared in the methods that have both. The methods disagree on it if two put it in opposite orders, each by more than any stated margin, and it's otherwise too close to tell if one is within that margin. Signs are counted likewise. A percentage is null where the mean size is within the margin. Agreement between methods doesn't show that they're right.", "quantities": [{"quantity": "the wurtzite phase's static permittivity along c", "methods_and_checks": [{"for": ["AlN", "Al0.75Sc0.25N", "Al0.67Sc0.33N"], "about": "DFT, for one domain at 0 K, from structures that the learned potential PET-MAD proposed. Each functional has its own relaxations. Against measurements, the static permittivity of stress-free cells in r²SCAN+rVV10 had errors of −35 to +15% (9 values) in AlN and its alloys."}, {"for": ["GaN"], "about": "DFT, for one domain at 0 K, from structures that the learned potential PET-MAD proposed. Each functional has its own relaxations. Against measurements, the static permittivity of stress-free cells in r²SCAN+rVV10 had errors of +0 to +1% (2 values) in GaN."}], "members": [{"member": "AlN", "r²SCAN+rVV10": 10.92, "r²SCAN": 10.94, "PBEsol": 11.77, "LDA": 11.51, "HSE06": 10.87}, {"member": "GaN", "r²SCAN+rVV10": 11.87, "r²SCAN": 11.97, "PBEsol": 12.7, "LDA": 12.24, "HSE06": 11.61}, {"member": "Al0.75Sc0.25N", "r²SCAN+rVV10": 13.86, "r²SCAN": 13.83, "PBEsol": 15.09, "LDA": 14.96, "HSE06": 13.7}, {"member": "Al0.67Sc0.33N", "r²SCAN+rVV10": 15.74, "r²SCAN": 15.38, "PBEsol": 19.44, "HSE06": 15.34}], "agreement": {"margin": 0.05, "all methods": {"on_each_member's_sign": {"agree": 4, "disagree": 0}, "on_each_pair's_order": {"agree": 6, "disagree": 0}}, "r²SCAN against r²SCAN+rVV10": {"on_each_member's_sign": {"agree": 4, "disagree": 0}, "on_each_pair's_order": {"agree": 6, "disagree": 0}, "mean_difference": -0.0675, "mean_absolute_difference_as_percent_of_the_mean_size": 1.0, "mean_absolute_difference_in_changes_between_members_as_percent_of_their_mean_size": 8.7}, "PBEsol against r²SCAN+rVV10": {"on_each_member's_sign": {"agree": 4, "disagree": 0}, "on_each_pair's_order": {"agree": 6, "disagree": 0}, "mean_difference": 1.65, "mean_absolute_difference_as_percent_of_the_mean_size": 12.6, "mean_absolute_difference_in_changes_between_members_as_percent_of_their_mean_size": 54.7}, "HSE06 against r²SCAN+rVV10": {"on_each_member's_sign": {"agree": 4, "disagree": 0}, "on_each_pair's_order": {"agree": 6, "disagree": 0}, "mean_difference": -0.218, "mean_absolute_difference_as_percent_of_the_mean_size": 1.7, "mean_absolute_difference_in_changes_between_members_as_percent_of_their_mean_size": 7.0}, "LDA against r²SCAN+rVV10": {"on_each_member's_sign": {"agree": 3, "disagree": 0}, "on_each_pair's_order": {"agree": 3, "disagree": 0}, "mean_difference": 0.687, "mean_absolute_difference_as_percent_of_the_mean_size": 5.6, "mean_absolute_difference_in_changes_between_members_as_percent_of_their_mean_size": 24.8}}}, {"quantity": "the wurtzite phase's e33, in C/m²", "methods_and_checks": [{"for": ["AlN", "Al0.75Sc0.25N", "Al0.67Sc0.33N"], "about": "DFT, for one domain at 0 K, from structures that the learned potential PET-MAD proposed. Each functional has its own relaxations. Against measurements, the constants e of stress-free cells in r²SCAN+rVV10 had errors of −13 to +24% (14 values) in AlN and its alloys."}, {"for": ["GaN"], "about": "DFT, for one domain at 0 K, from structures that the learned potential PET-MAD proposed. Each functional has its own relaxations. This quantity wasn't checked against measurements in GaN."}], "members": [{"member": "AlN", "r²SCAN+rVV10": 1.83, "r²SCAN": 1.77, "PBEsol": 1.93, "LDA": 2.02, "HSE06": 1.84}, {"member": "GaN", "r²SCAN+rVV10": 0.99, "r²SCAN": 0.92, "PBEsol": 0.97, "LDA": 1.05, "HSE06": 0.94}, {"member": "Al0.75Sc0.25N", "r²SCAN+rVV10": 2.57, "r²SCAN": 2.46, "PBEsol": 2.8, "LDA": 2.99, "HSE06": 2.56}, {"member": "Al0.67Sc0.33N", "r²SCAN+rVV10": 3.3, "r²SCAN": 3.07, "PBEsol": 4.18, "HSE06": 3.22}], "agreement": {"margin": 0.015, "all methods": {"on_each_member's_sign": {"agree": 4, "disagree": 0}, "on_each_pair's_order": {"agree": 6, "disagree": 0}}, "r²SCAN against r²SCAN+rVV10": {"on_each_member's_sign": {"agree": 4, "disagree": 0}, "on_each_pair's_order": {"agree": 6, "disagree": 0}, "mean_difference": -0.117, "mean_absolute_difference_as_percent_of_the_mean_size": 5.4, "mean_absolute_difference_in_changes_between_members_as_percent_of_their_mean_size": 7.2}, "PBEsol against r²SCAN+rVV10": {"on_each_member's_sign": {"agree": 4, "disagree": 0}, "on_each_pair's_order": {"agree": 6, "disagree": 0}, "mean_difference": 0.297, "mean_absolute_difference_as_percent_of_the_mean_size": 14.2, "mean_absolute_difference_in_changes_between_members_as_percent_of_their_mean_size": 36.9}, "HSE06 against r²SCAN+rVV10": {"on_each_member's_sign": {"agree": 4, "disagree": 0}, "on_each_pair's_order": {"agree": 6, "disagree": 0}, "mean_difference": -0.0325, "mean_absolute_difference_as_percent_of_the_mean_size": 1.7, "mean_absolute_difference_in_changes_between_members_as_percent_of_their_mean_size": 4.0}, "LDA against r²SCAN+rVV10": {"on_each_member's_sign": {"agree": 3, "disagree": 0}, "on_each_pair's_order": {"agree": 3, "disagree": 0}, "mean_difference": 0.223, "mean_absolute_difference_as_percent_of_the_mean_size": 12.4, "mean_absolute_difference_in_changes_between_members_as_percent_of_their_mean_size": 22.8}}}, {"quantity": "the wurtzite phase's d33 with its plane clamped, in pm/V", "methods_and_checks": [{"for": ["AlN", "Al0.75Sc0.25N", "Al0.67Sc0.33N"], "about": "DFT, for one domain at 0 K, from structures that the learned potential PET-MAD proposed. Each functional has its own relaxations. Against measurements, the constants d of stress-free cells in r²SCAN+rVV10 had errors of −22 to +28% (9 values) in AlN and its alloys."}, {"for": ["GaN"], "about": "DFT, for one domain at 0 K, from structures that the learned potential PET-MAD proposed. Each functional has its own relaxations. This quantity wasn't checked against measurements in GaN."}], "members": [{"member": "AlN", "r²SCAN+rVV10": 5.88, "r²SCAN": 5.67, "PBEsol": 6.78, "LDA": 6.82, "HSE06": 5.94}, {"member": "GaN", "r²SCAN+rVV10": 2.91, "r²SCAN": 2.71, "PBEsol": 3.02, "LDA": 3.06, "HSE06": 2.75}, {"member": "Al0.75Sc0.25N", "r²SCAN+rVV10": 12.92, "r²SCAN": 12.11, "PBEsol": 16.3, "LDA": 17.46, "HSE06": 12.81}, {"member": "Al0.67Sc0.33N", "note": "Its own record lists a doubt. The wurtzite phase's softest strain has a modulus of 51 GPa in r²SCAN+rVV10, 61 GPa in r²SCAN, 9 GPa in PBEsol and 54 GPa in HSE06, so the constants d that involve it are uncertain.", "r²SCAN+rVV10": 22.84, "r²SCAN": 19.96, "PBEsol": 42.89, "HSE06": 21.79}], "agreement": {"margin": 0.05, "all methods": {"on_each_member's_sign": {"agree": 4, "disagree": 0}, "on_each_pair's_order": {"agree": 6, "disagree": 0}}, "r²SCAN against r²SCAN+rVV10": {"on_each_member's_sign": {"agree": 4, "disagree": 0}, "on_each_pair's_order": {"agree": 6, "disagree": 0}, "mean_difference": -1.02, "mean_absolute_difference_as_percent_of_the_mean_size": 9.2, "mean_absolute_difference_in_changes_between_members_as_percent_of_their_mean_size": 12.9}, "PBEsol against r²SCAN+rVV10": {"on_each_member's_sign": {"agree": 4, "disagree": 0}, "on_each_pair's_order": {"agree": 6, "disagree": 0}, "mean_difference": 6.11, "mean_absolute_difference_as_percent_of_the_mean_size": 54.9, "mean_absolute_difference_in_changes_between_members_as_percent_of_their_mean_size": 93.2}, "HSE06 against r²SCAN+rVV10": {"on_each_member's_sign": {"agree": 4, "disagree": 0}, "on_each_pair's_order": {"agree": 6, "disagree": 0}, "mean_difference": -0.315, "mean_absolute_difference_as_percent_of_the_mean_size": 3.1, "mean_absolute_difference_in_changes_between_members_as_percent_of_their_mean_size": 5.1}, "LDA against r²SCAN+rVV10": {"on_each_member's_sign": {"agree": 3, "disagree": 0}, "on_each_pair's_order": {"agree": 3, "disagree": 0}, "mean_difference": 1.88, "mean_absolute_difference_as_percent_of_the_mean_size": 25.9, "mean_absolute_difference_in_changes_between_members_as_percent_of_their_mean_size": 43.9}}}, {"quantity": "the wurtzite phase's thickness coupling kt², in %", "methods_and_checks": [{"for": ["AlN", "Al0.75Sc0.25N", "Al0.67Sc0.33N"], "about": "DFT, for one domain at 0 K, from structures that the learned potential PET-MAD proposed. Each functional has its own relaxations. Against measurements, the coupling of stress-free cells in r²SCAN+rVV10 had errors of −4 to +94% (7 values) in AlN and its alloys."}, {"for": ["GaN"], "about": "DFT, for one domain at 0 K, from structures that the learned potential PET-MAD proposed. Each functional has its own relaxations. This quantity wasn't checked against measurements in GaN."}], "members": [{"member": "AlN", "r²SCAN+rVV10": 10.0, "r²SCAN": 9.4, "PBEsol": 11.1, "LDA": 11.9, "HSE06": 10.2}, {"member": "GaN", "r²SCAN+rVV10": 2.7, "r²SCAN": 2.3, "PBEsol": 2.5, "LDA": 2.9, "HSE06": 2.4}, {"member": "Al0.75Sc0.25N", "r²SCAN+rVV10": 21.3, "r²SCAN": 19.6, "PBEsol": 25.5, "LDA": 28.3, "HSE06": 21.3}, {"member": "Al0.67Sc0.33N", "r²SCAN+rVV10": 35.1, "r²SCAN": 31.1, "PBEsol": 51.0, "HSE06": 34.1}], "agreement": {"margin": 0.15, "all methods": {"on_each_member's_sign": {"agree": 4, "disagree": 0}, "on_each_pair's_order": {"agree": 6, "disagree": 0}}, "r²SCAN against r²SCAN+rVV10": {"on_each_member's_sign": {"agree": 4, "disagree": 0}, "on_each_pair's_order": {"agree": 6, "disagree": 0}, "mean_difference": -1.67, "mean_absolute_difference_as_percent_of_the_mean_size": 9.7, "mean_absolute_difference_in_changes_between_members_as_percent_of_their_mean_size": 11.0}, "PBEsol against r²SCAN+rVV10": {"on_each_member's_sign": {"agree": 4, "disagree": 0}, "on_each_pair's_order": {"agree": 6, "disagree": 0}, "mean_difference": 5.25, "mean_absolute_difference_as_percent_of_the_mean_size": 31.0, "mean_absolute_difference_in_changes_between_members_as_percent_of_their_mean_size": 47.4}, "HSE06 against r²SCAN+rVV10": {"on_each_member's_sign": {"agree": 4, "disagree": 0}, "on_each_pair's_order": {"agree": 6, "disagree": 0}, "mean_difference": -0.275, "mean_absolute_difference_as_percent_of_the_mean_size": 2.2, "mean_absolute_difference_in_changes_between_members_as_percent_of_their_mean_size": 3.6}, "LDA against r²SCAN+rVV10": {"on_each_member's_sign": {"agree": 3, "disagree": 0}, "on_each_pair's_order": {"agree": 3, "disagree": 0}, "mean_difference": 3.03, "mean_absolute_difference_as_percent_of_the_mean_size": 26.8, "mean_absolute_difference_in_changes_between_members_as_percent_of_their_mean_size": 36.6}}}, {"quantity": "the wurtzite phase's C33, in GPa", "methods_and_checks": [{"for": ["AlN", "Al0.75Sc0.25N", "Al0.67Sc0.33N"], "about": "DFT, for one domain at 0 K, from structures that the learned potential PET-MAD proposed. Each functional has its own relaxations. Against measurements, the stiffness of stress-free cells in r²SCAN+rVV10 had errors of −16 to +14% (19 values) in AlN and its alloys."}, {"for": ["GaN"], "about": "DFT, for one domain at 0 K, from structures that the learned potential PET-MAD proposed. Each functional has its own relaxations. Against measurements, the stiffness of stress-free cells in r²SCAN+rVV10 had errors of −2 to +5% (5 values) in GaN."}], "members": [{"member": "AlN", "r²SCAN+rVV10": 312.0, "r²SCAN": 312.0, "PBEsol": 285.0, "LDA": 296.0, "HSE06": 310.0}, {"member": "GaN", "r²SCAN+rVV10": 341.0, "r²SCAN": 338.0, "PBEsol": 321.0, "LDA": 343.0, "HSE06": 341.0}, {"member": "Al0.75Sc0.25N", "r²SCAN+rVV10": 199.0, "r²SCAN": 203.0, "PBEsol": 172.0, "LDA": 172.0, "HSE06": 200.0}, {"member": "Al0.67Sc0.33N", "r²SCAN+rVV10": 145.0, "r²SCAN": 154.0, "PBEsol": 98.0, "HSE06": 148.0}], "agreement": {"margin": 1.5, "all methods": {"on_each_member's_sign": {"agree": 4, "disagree": 0}, "on_each_pair's_order": {"agree": 6, "disagree": 0}}, "r²SCAN against r²SCAN+rVV10": {"on_each_member's_sign": {"agree": 4, "disagree": 0}, "on_each_pair's_order": {"agree": 6, "disagree": 0}, "mean_difference": 2.5, "mean_absolute_difference_as_percent_of_the_mean_size": 1.6, "mean_absolute_difference_in_changes_between_members_as_percent_of_their_mean_size": 5.7}, "PBEsol against r²SCAN+rVV10": {"on_each_member's_sign": {"agree": 4, "disagree": 0}, "on_each_pair's_order": {"agree": 6, "disagree": 0}, "mean_difference": -30.2, "mean_absolute_difference_as_percent_of_the_mean_size": 12.1, "mean_absolute_difference_in_changes_between_members_as_percent_of_their_mean_size": 11.6}, "HSE06 against r²SCAN+rVV10": {"on_each_member's_sign": {"agree": 4, "disagree": 0}, "on_each_pair's_order": {"agree": 6, "disagree": 0}, "mean_difference": 0.5, "mean_absolute_difference_as_percent_of_the_mean_size": 0.6, "mean_absolute_difference_in_changes_between_members_as_percent_of_their_mean_size": 2.3}, "LDA against r²SCAN+rVV10": {"on_each_member's_sign": {"agree": 3, "disagree": 0}, "on_each_pair's_order": {"agree": 3, "disagree": 0}, "mean_difference": -13.7, "mean_absolute_difference_as_percent_of_the_mean_size": 5.3, "mean_absolute_difference_in_changes_between_members_as_percent_of_their_mean_size": 20.4}}}]}